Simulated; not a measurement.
{"formula": "SrMg3TiN4", "space_group": "I4_1/a", "property": "point defect", "of": {"defect": "Nb on Ti's site"}, "method": {"name": "HSE06 supercell at one k-point, with the atoms held where r²SCAN left them after a search in PBEsol, and corrected for its size", "program": "VASP 6.6.1, with our DFT code for the band gap and the permittivities, and pydefect 0.10.1 for the correction"}, "notes": ["Charges from +1 to −1 were calculated, in a supercell of 72 atoms whose images lie 10.8 Å apart. There, at one mean-value k-point, away from Γ, VASP relaxed eleven defect structures with PBEsol, and then, with r²SCAN, the best at each charge that the defect held. A relaxation stops, often at its first step in the second functional, once it is predicted to gain under 4 meV more in the first or 8 meV in the second, and that gain is counted. One that runs out of steps may have up to 50 meV left. The size correction (after Kumagai and Oba) uses a static permittivity of 15 to 22 by axis.", "VASP then ran HSE06 on four of the defect's structures and on the perfect cell, with the atoms held. Those are the states that were stable in r²SCAN or might become so, with any other spin that lay lowest in PBEsol but that neither of the two could hold, and the hybrid hasn't tested any other charge. The valence-band top is the perfect cell's highest level, moved by r²SCAN's step from its k-point to the true top, and the gap of 3.6 eV is HSE06's by our DFT code.", "Where Nb has a partly filled d or f shell, its levels are less sure, since its structures and spins come from semilocal functionals, and a hybrid too can misplace such a shell.", "Only the nearest neighbours are listed, so longer bonds may be left out.", "The remaining notes are on the crystal's structure and ground state.", "The gap in r²SCAN is typically 20 to 30% too narrow, by our tests."], "caution": "Some of these results are doubtful; see the notes after them.", "structure": {"origin_choice": 2, "cell": {"a": 11.845, "c": 13.731}, "sites": [["Sr", "16f", 0.2446, 0.0042, 0.3155], ["Mg", "16f", 0.0158, 0.4021, 0.8177], ["Mg", "16f", 0.023, 0.4083, 0.5596], ["Mg", "16f", 0.0237, 0.4078, 0.0626], ["Ti", "16f", 0.0273, 0.4205, 0.31], ["N", "16f", 0.0631, 0.0862, 0.4276], ["N", "16f", 0.0657, 0.0787, 0.1943], ["N", "16f", 0.0758, 0.0759, 0.6864], ["N", "16f", 0.0848, 0.0837, 0.9422]], "relaxed_in": "r²SCAN", "starting_structure": "a guess, made by putting other elements into another crystal's structure, and relaxing or resizing it with learned potentials"}, "values": {"host_band_gap_eV": 3.59, "stable_charges": [1, 0, -1], "further_charges_may_be_stable": true, "transition_levels": [{"charges": "+1/0", "above_valence_band_eV": 3.18, "below_conduction_band_eV": 0.41}, {"charges": "0/-1", "above_valence_band_eV": 3.36, "below_conduction_band_eV": 0.23}]}, "ground_state": {"method": "r²SCAN", "program": "our DFT code", "energy_above_hull_meV_per_atom": 0, "magnetic_order": "none"}, "notes_on_the_results": {"notes": ["As the Fermi level rises through the gap, the defect's charge goes from +1 to 0, then −1. (+1/0) lies 3.18 eV above the valence-band top and 0.41 eV below the conduction-band bottom. (0/−1) lies 3.36 eV above the valence-band top and 0.23 eV below the conduction-band bottom.", "Counting from the valence-band top, the study from r²SCAN's energies, in the same gap, has (+1/0) at 2.89 eV. That study's energy at a charge of 0 isn't plain r²SCAN's, whose self-interaction tends to spread a carrier. The trapped electron's energy is taken from its orbital, as calculated in the same structure without that carrier.", "At a charge of +1, it has 4 N at 1.97 Å, where Ti had 4 N at 1.93 Å. At a charge of 0, with one unpaired electron and 63% of the atoms' spin on one Nb, three Ti, three N and one Mg, it has 4 N at 1.94 to 1.98 Å, where Ti had 4 N at 1.93 Å. At a charge of −1, it has 4 N at 1.93 to 1.99 Å, where Ti had 4 N at 1.93 Å.", "With self-interaction taken out, the study in r²SCAN traps an electron 0.70 eV from the conduction-band bottom, at a charge of 0. Methods can differ by half an eV or more on such a carrier, even on one structure.", "No starting structure put a second electron into the first one's distortion, so a state with two may lie lower than any here, which would deepen its level or add one.", "The charge 0 is stable by only 0.09 eV, which is within this method's error, so it may not be stable at all. HSE06 often makes so wide a gap too narrow, by a few tenths of an eV or, in the widest, by over 2 eV, so levels may lie further from one edge or both than is given, and one just inside the true gap may be missed."], "on_the_method": {"known_error": "Twenty donors' levels were 0.13 eV from measured ones on average, but the eight deeper than 0.1 eV were 0.3 off and the worst 1.2."}}, "run_times": {"this_property": ["Our DFT code, r²SCAN single point (72 atoms, 16 k-points): 14 s on 16 vCPUs (Intel Xeon).", "Our DFT code, HSE06 single point with band energies (72 atoms, 2×2×2 k-mesh, bands at 2 k-points): 4.5 min on 32 vCPUs (Intel Xeon).", "Our DFT code, r²SCAN single point with band energies (72 atoms, 3×3×3 k-mesh, bands at 4 k-points): 13 s on 16 vCPUs (AMD EPYC).", "Our DFT code, r²SCAN DFPT Γ-point phonons, permittivity and Born charges with their ground state (72 atoms, 16 k-points, further k-points of its own for the field's response): 10 min on 16 vCPUs (Intel Xeon).", "pydefect, finite-size charge corrections, 20 runs: 2 to 3 s each on 4 vCPUs, summing to 43 s.", "Its runs, timed or not, include those on the perfect crystal, and the semilocal search for the defect's structures."]}}